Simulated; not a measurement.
{"material": "amorphous Lu₀.₇Al₀.₃O₁.₅ on GaN", "family": "amorphous insulators on GaN and silicon carbide", "design": {"channel": "GaN", "host": "Lu", "guest": "Al", "share": 0.3, "nitrogen": 0}, "what": "one cell of amorphous Lu₀.₇Al₀.₃O₁.₅", "formula": "Al12Lu28O60", "method": "Quenched from the melt with the learned potential PET-MAD, which also gave the vibrations, and relaxed with its cell in r²SCAN (our DFT code). The gap with vibrations is from one snapshot, so its difference from the gap at rest is noisy. A gap is at Γ. It passes over one filled level for every 20 anions, and up to as many empty ones that are spread over fewer than ten atoms. The optical permittivity is from r²SCAN in VASP.", "check_against_measurements": {"summary": "Barriers for holes were compared with 18 photoemission values from three groups, mostly of simple oxides on GaN. A change of insulator within one group's values was 0.63 eV off, against 1.03 eV for predicting no change, but among the metal oxides alone it was hardly better than predicting no change. Barriers for electrons failed the same check (1.6 eV off, no better than no change), and oxynitrides, the interface's own dipole and the other properties are unchecked.", "properties": {"barrier for holes": {"bar": "missed, with an error in a change of 0.63 eV, where 0.5 was allowed and predicting no change gives 1.03", "least_change_taken_as_resolved": "0.65 eV"}}, "failed": {"barrier for electrons": "an error in a change of 1.63 eV, against a bar of 0.50 and 1.60 for predicting no change"}}, "known_limit": "Against 12 measured cases on GaN and SiC, ten of this method's conduction edges were within about 0.8 eV, as often high as low. MgO's was about 3 eV too low, and that of an oxide of Al and Ti 1.5 eV too high. So a change in the barrier for electrons between insulators was no better than predicting none.", "caveats": ["By our own rule, a cell is partly crystallised if its cations' strongest Bragg peak is over half a perfect crystal's. Glassy ones have 0.15 to 0.4 of it, and some lie between.", "The hybrid's gaps of these glasses can miss those of real films by about 2 eV either way. Silica's is 9.9 eV against a measured 8.9 (Afanas'ev and Stesmans, 2000), and MgO's barriers on GaN are 2.3 eV for holes and 0.1 for electrons, against a measured 1.2 and 2.8 (Supardan and colleagues, 2019)."], "quench_ps": 13.8, "partly_crystallised": false, "density_g_cm3": 7.563, "optical_permittivity_zz": 3.361, "gap_ev": {"r2scan": 3.87, "hse06": 5.007, "dielectric_dependent_pbe0": 6.192, "dielectric_dependent_pbe0_with_vibrations": 6.163}, "cations": {"Al": {"anions_around": 4.083, "median_bond_angstrom": 1.78}, "Lu": {"anions_around": 6.429, "median_bond_angstrom": 2.246}}, "largest_force_left_ev_angstrom": 0.021, "structure_from_learned_potential": {"lattice_angstrom": [[10.998, 0.0, 0.0], [0.0, 10.998, 0.0], [0.0, 0.0, 10.998]], "sites_fractional": [["Lu", 0.0725, 0.0967, 0.5989], ["Lu", 0.1315, 0.8221, 0.3599], ["O", 0.9389, 0.2009, 0.1241], ["Al", 0.7517, 0.8895, 0.9217], ["Al", 0.3116, 0.3239, 0.5727], ["O", 0.9082, 0.0189, 0.6865], ["Lu", 0.7475, 0.2079, 0.1064], ["Al", 0.0424, 0.6585, 0.9035], ["O", 0.5475, 0.84, 0.2389], ["O", 0.2266, 0.7213, 0.1868], ["Lu", 0.3552, 0.3516, 0.009], ["O", 0.156, 0.4907, 0.2329], ["Lu", 0.7797, 0.1621, 0.7724], ["Al", 0.5225, 0.2902, 0.7966], ["O", 0.5221, 0.0883, 0.4458], ["O", 0.2103, 0.3976, 0.8879], ["O", 0.3387, 0.8642, 0.8437], ["Lu", 0.3668, 0.7104, 0.5098], ["O", 0.3132, 0.8608, 0.4146], ["O", 0.6746, 0.9439, 0.5639], ["Lu", 0.3134, 0.0612, 0.7807], ["Lu", 0.1079, 0.4242, 0.4192], ["Lu", 0.9991, 0.3867, 0.1475], ["O", 0.7034, 0.3004, 0.2673], ["O", 0.4784, 0.44, 0.8742], ["O", 0.3535, 0.9328, 0.0735], ["O", 0.2907, 0.3439, 0.4146], ["O", 0.7686, 0.6511, 0.6044], ["Lu", 0.0891, 0.2463, 0.9273], ["O", 0.8008, 0.3087, 0.641], ["Lu", 0.3294, 0.0453, 0.4468], ["O", 0.1492, 0.0587, 0.9286], ["Al", 0.6688, 0.7474, 0.2087], ["O", 0.9086, 0.3184, 0.8724], ["Al", 0.266, 0.2698, 0.2585], ["Lu", 0.3295, 0.7448, 0.0219], ["Lu", 0.011, 0.9484, 0.8496], ["Lu", 0.8328, 0.8561, 0.6108], ["O", 0.1913, 0.6348, 0.4392], ["Lu", 0.6613, 0.9916, 0.3499], ["O", 0.7123, 0.4897, 0.4127], ["O", 0.5014, 0.6663, 0.6579], ["Lu", 0.2117, 0.0417, 0.115], ["Lu", 0.8088, 0.2993, 0.444], ["Al", 0.5612, 0.0538, 0.5964], ["Lu", 0.5844, 0.5233, 0.5571], ["O", 0.1171, 0.0138, 0.4328], ["O", 0.0767, 0.2171, 0.744], ["O", 0.9001, 0.4564, 0.2941], ["O", 0.7877, 0.7882, 0.8005], ["O", 0.66, 0.59, 0.1828], ["O", 0.1017, 0.2798, 0.2855], ["O", 0.3878, 0.3574, 0.2], ["O", 0.2972, 0.1147, 0.2741], ["O", 0.0314, 0.5603, 0.0373], ["O", 0.9589, 0.5677, 0.7824], ["O", 0.2592, 0.6874, 0.667], ["Lu", 0.9819, 0.3752, 0.6834], ["Al", 0.2126, 0.802, 0.7676], ["O", 0.823, 0.1052, 0.3823], ["O", 0.9776, 0.7764, 0.5004], ["Lu", 0.515, 0.8255, 0.7713], ["O", 0.4389, 0.9692, 0.6546], ["O", 0.1671, 0.9527, 0.7035], ["O", 0.5182, 0.7407, 0.955], ["O", 0.2101, 0.241, 0.0866], ["Lu", 0.5744, 0.5678, 0.9959], ["Lu", 0.9146, 0.8417, 0.1518], ["O", 0.0558, 0.9577, 0.2072], ["O", 0.0008, 0.2626, 0.4995], ["O", 0.9917, 0.7006, 0.2556], ["O", 0.9683, 0.5091, 0.5291], ["O", 0.1948, 0.433, 0.6243], ["O", 0.2806, 0.168, 0.6028], ["O", 0.4465, 0.3794, 0.6503], ["O", 0.6133, 0.9564, 0.8826], ["O", 0.4628, 0.574, 0.4199], ["O", 0.9962, 0.7967, 0.9855], ["Al", 0.736, 0.4546, 0.242], ["Lu", 0.3112, 0.5137, 0.7719], ["O", 0.6696, 0.2808, 0.9002], ["O", 0.6504, 0.058, 0.1663], ["O", 0.4086, 0.2063, 0.8767], ["O", 0.7327, 0.8171, 0.0675], ["Lu", 0.077, 0.647, 0.6062], ["O", 0.0497, 0.772, 0.7641], ["Lu", 0.35, 0.534, 0.2641], ["Al", 0.7808, 0.4003, 0.9181], ["Lu", 0.0017, 0.1187, 0.3113], ["Al", 0.8083, 0.6302, 0.7596], ["O", 0.7234, 0.5364, 0.8567], ["O", 0.7871, 0.4144, 0.0773], ["O", 0.3972, 0.5615, 0.0756], ["O", 0.2083, 0.6663, 0.8889], ["Al", 0.1017, 0.6253, 0.1668], ["O", 0.8461, 0.0198, 0.9304], ["O", 0.5957, 0.1719, 0.6988], ["Lu", 0.5399, 0.9383, 0.0699], ["Lu", 0.8615, 0.6278, 0.4115], ["O", 0.7775, 0.7993, 0.3144]]}, "structure_after_r2scan": {"lattice_angstrom": [[10.918, 0.308, -0.388], [0.308, 10.932, 0.42], [-0.388, 0.42, 11.413]], "sites_fractional": [["Lu", 0.0915, 0.1037, 0.6222], ["Lu", 0.1229, 0.8328, 0.3781], ["O", 0.9086, 0.2084, 0.1339], ["Al", 0.7406, 0.9077, 0.8999], ["Al", 0.3232, 0.3015, 0.5934], ["O", 0.9178, 0.0217, 0.6606], ["Lu", 0.7264, 0.262, 0.1879], ["Al", 0.0476, 0.6475, 0.9289], ["O", 0.5494, 0.8879, 0.2026], ["O", 0.2021, 0.7806, 0.154], ["Lu", 0.3441, 0.2999, 0.9846], ["O", 0.2138, 0.521, 0.2721], ["Lu", 0.8003, 0.1694, 0.7193], ["Al", 0.5461, 0.2358, 0.7814], ["O", 0.5069, 0.0768, 0.4346], ["O", 0.2185, 0.4081, 0.8713], ["O", 0.3668, 0.8121, 0.8244], ["Lu", 0.3686, 0.6883, 0.518], ["O", 0.3144, 0.8579, 0.4203], ["O", 0.6994, 0.9482, 0.5204], ["Lu", 0.3767, 0.0076, 0.7859], ["Lu", 0.1418, 0.4271, 0.4176], ["Lu", 0.9513, 0.4078, 0.1189], ["O", 0.5912, 0.4086, 0.2334], ["O", 0.4635, 0.4355, 0.9232], ["O", 0.3537, 0.958, 0.0165], ["O", 0.3177, 0.327, 0.4407], ["O", 0.7954, 0.6593, 0.6132], ["Lu", 0.9844, 0.1635, 0.9762], ["O", 0.7704, 0.3451, 0.6162], ["Lu", 0.3185, 0.0445, 0.4485], ["O", 0.0541, 0.9784, 0.0087], ["Al", 0.6774, 0.7967, 0.1783], ["O", 0.928, 0.3613, 0.9239], ["Al", 0.2185, 0.2473, 0.1987], ["Lu", 0.3539, 0.7526, 0.0206], ["Lu", 0.0028, 0.9252, 0.8355], ["Lu", 0.8553, 0.8547, 0.5995], ["O", 0.1884, 0.6429, 0.4597], ["Lu", 0.6525, 0.0081, 0.3304], ["O", 0.7285, 0.531, 0.4251], ["O", 0.4984, 0.6194, 0.6776], ["Lu", 0.2076, 0.9844, 0.1299], ["Lu", 0.8589, 0.3523, 0.4593], ["Al", 0.572, 0.0218, 0.5762], ["Lu", 0.6428, 0.5189, 0.5891], ["O", 0.1128, 0.009, 0.468], ["O", 0.0132, 0.1977, 0.7796], ["O", 0.8442, 0.4261, 0.2691], ["O", 0.7651, 0.8002, 0.7877], ["O", 0.6981, 0.6387, 0.1897], ["O", 0.0879, 0.3146, 0.2571], ["O", 0.349, 0.3205, 0.167], ["O", 0.2409, 0.1029, 0.2759], ["O", 0.0631, 0.5589, 0.0645], ["O", 0.9806, 0.5749, 0.802], ["O", 0.2533, 0.6671, 0.6803], ["Lu", 0.0583, 0.3845, 0.7783], ["Al", 0.2123, 0.7882, 0.7688], ["O", 0.8045, 0.1712, 0.3549], ["O", 0.9721, 0.7769, 0.4807], ["Lu", 0.5487, 0.7648, 0.7852], ["O", 0.4701, 0.9237, 0.6429], ["O", 0.1819, 0.9595, 0.7615], ["O", 0.5441, 0.7077, 0.9668], ["O", 0.1706, 0.197, 0.0547], ["Lu", 0.5639, 0.5328, 0.0489], ["Lu", 0.9382, 0.8554, 0.1251], ["O", 0.0364, 0.9651, 0.2413], ["O", 0.0306, 0.251, 0.4866], ["O", 0.0035, 0.6978, 0.2479], ["O", 0.9764, 0.5086, 0.4865], ["O", 0.2015, 0.4105, 0.6327], ["O", 0.2944, 0.1439, 0.6268], ["O", 0.4502, 0.3442, 0.6863], ["O", 0.5827, 0.9469, 0.8702], ["O", 0.4797, 0.5505, 0.4492], ["O", 0.9465, 0.7719, 0.9544], ["Al", 0.6989, 0.506, 0.2796], ["Lu", 0.3575, 0.5005, 0.764], ["O", 0.6899, 0.2744, 0.8438], ["O", 0.6135, 0.1229, 0.1625], ["O", 0.4492, 0.1668, 0.8853], ["O", 0.7403, 0.8769, 0.055], ["Lu", 0.0724, 0.6333, 0.6006], ["O", 0.0404, 0.7871, 0.7133], ["Lu", 0.4042, 0.4612, 0.2913], ["Al", 0.7649, 0.3981, 0.899], ["Lu", 0.004, 0.1362, 0.3244], ["Al", 0.8252, 0.6426, 0.7672], ["O", 0.7245, 0.535, 0.8126], ["O", 0.742, 0.4163, 0.0469], ["O", 0.4103, 0.5922, 0.137], ["O", 0.1893, 0.7089, 0.9089], ["Al", 0.1375, 0.6361, 0.1825], ["O", 0.8356, 0.0338, 0.882], ["O", 0.6059, 0.1312, 0.6803], ["Lu", 0.5385, 0.0071, 0.0414], ["Lu", 0.869, 0.6638, 0.3758], ["O", 0.7858, 0.8421, 0.2883]]}, "run_times": ["r²SCAN and HSE06 on the channel's crystal in our DFT code (4 atoms): 11 s on 16 vCPUs (Intel Xeon).", "melt, quench and vibrations of the glass with PET-MAD, 6 runs (100 atoms): 756 to 827 s each on 4 vCPUs (Intel Xeon).", "r²SCAN relaxation of the glass in our DFT code, 6 runs (100 atoms): 204 to 992 s each on 16 vCPUs (AMD EPYC, Intel Xeon).", "levels of the glass in our DFT code, once with HSE06 and twice with dielectric-dependent PBE0, 6 runs (100 atoms): 397 to 577 s each on 16 vCPUs (AMD EPYC).", "melt and quench of the insulator on the channel with PET-MAD, 10 runs (287 atoms): 1,180 to 1,779 s each on 16 vCPUs (AMD EPYC).", "r²SCAN relaxation of the stack in our DFT code, 10 runs (377 atoms): 473 to 991 s each on 16 vCPUs (Intel Xeon)."]}